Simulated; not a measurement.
{"formula": "NiCu7", "space_group": "Fm-3m", "property": "phonon-limited electrical resistivity", "method": {"name": "Harmonic phonons and their coupling to the electrons by linear response in r²SCAN, without spin–orbit coupling, and then the Boltzmann equation, whose result our own script scales to the converged plasma energy", "program": "dft", "known_error": "In our tests it gave 0.35 to 1.6 times the measured resistivities of 37 compounds, and typically 0.85 times."}, "notes": ["Its metals are perfectly ordered here, and a real alloy of them may not be. The resistivity is the ordered model's. Scattering by disorder is left out, and can far outweigh the phonons', so the disordered alloy's may be many times higher.", "The mesh of phonons stands for a supercell 12 Å wide. The electrons' smearing of 0.4 eV, with which the phonons were calculated, can hide a weak charge-density wave. For the sums over the Fermi surface, the phonons and their coupling were interpolated onto a much denser mesh.", "The wire is a square one along an edge of the cubic cell, whose walls scatter every electron diffusely. Wires in other directions may differ: in our two tests on cubic metals, they gave up to 7% more in NiAl, and about twice as much in ReO₃.", "In our tests on 20 superconductors, λ in r²SCAN was typically 1.5 times the value inferred from experiment."], "structure": {"cell": {"a": 7.119}, "sites": [["Ni", "4a", 0, 0, 0], ["Cu", "4b", 0.5, 0.5, 0.5], ["Cu", "24d", 0, 0.25, 0.25]], "relaxed_in": "r²SCAN", "starting_structure": "a calculated one from the Alexandria database"}, "values": {"resistivity_300K_microohm_cm": 2.8, "resistivity_rise_300K_percent_per_K": 0.37, "resistivity_77K_microohm_cm": 0.37, "resistivity_of_8nm_wire_along_best_of_three_axes_300K_microohm_cm": 15, "current_weighted_mean_free_path_300K_nm": 38, "drude_lifetime_300K_fs": 45, "electronic_thermal_conductivity_by_wiedemann_franz_300K_W_per_m_K": 260, "plasma_energy_eV": 6.3, "root_mean_square_fermi_speed_1e6_m_per_s": 0.76, "states_of_both_spins_at_fermi_level_per_eV_per_atom": 0.3, "electron_phonon_coupling_lambda": 0.09, "transport_electron_phonon_coupling": 0.1, "phonon_energy_below_which_half_of_the_transport_coupling_lies_meV": 20, "phonon_energy_below_which_half_of_the_resistivity_at_77K_lies_meV": 18}, "ground_state": {"method": "r²SCAN", "program": "dft", "energy_above_hull_meV_per_atom": 6, "magnetic_order": "none"}, "notes_on_the_results": {"notes": ["In μΩ cm, the resistivity is 1207 times the transport coupling, λ_tr, over the square of the plasma energy in eV, times 0.94 for how fully 300 K excites the phonons, and times 0.96 for the rest: the current favours the states that scatter least, and the bands change within kT of the Fermi level. The rise with temperature and the value at 77 K are by Ziman's formula, which at 77 K lay 10 to 80% above the full Boltzmann equation in our tests.", "The mean free path isn't scaled to the converged plasma energy, and its convergence with the mesh for the Fermi surface wasn't checked. With an eighth of the points on the mesh for the Fermi surface, the resistivity comes out 3% higher, and the wire's differs by 16%. The full mesh's density of states is within 3% of the converged one. The phonons' own mesh wasn't refined. At q = (0.5, 0.5, 0.5) in the reciprocal axes of the cell that is given, where a distortion would double the primitive cell, the phonons are merely interpolated, so an instability there could be missed."]}, "run_times": {"this_property": ["r²SCAN single point, 2 runs (8 atoms): 3 s (5×5×5 k-mesh) and 5 s (1,024 k-points) on 4 vCPUs.", "r²SCAN relaxation (8 atoms, 432 k-points, 2 steps): 7 s on 4 vCPUs (Intel Xeon Platinum 8488C).", "r²SCAN DFPT electron–phonon coupling with its ground state, Boltzmann resistivity and Eliashberg equations (8 atoms, 432 k-points, 16-point q-mesh, 8,192-point fine k- and q-mesh): 67 min on 60 vCPUs (Intel Xeon).", "Together these used 67 vCPU-hours."]}}